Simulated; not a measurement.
{"series": "H₂ molecules in amorphous InGaZnO₄ of low density (5.24 g/cm³)", "what_changes": "the site", "about": "These values are gathered from the members' own records, and the series may have further members that aren't given here. A pair of members is compared in the methods that have both. The methods disagree on it if two put it in opposite orders, each by more than any stated margin, and it's otherwise too close to tell if one is within that margin. Signs are counted likewise. A percentage is null where the mean size is within the margin. Agreement between methods doesn't show that they're right.", "quantities": [{"quantity": "the formation energy at charge 0, where H₂ stays whole, in eV", "methods_and_checks": ["Plane-wave PAW DFT, in periodic amorphous cells of about 72 metal atoms that a learned potential quenched and r²SCAN relaxed. r²SCAN found the structures, and the hybrids are single points there. DD-PBE0 has 1/ε∞ of exact exchange, and HISS is a double range-separated hybrid. \"HSE06, relaxed\" is no single point, but has each structure converged again in HSE06. At each charge DFT relaxed starting structures about the site, and for a full shell that stayed there a learned potential proposed more. The lowest form at the site was taken, which needn't be the lowest in the cell. Where hops were searched, it then settled, step by step, into any lower minimum that it reaches with its electrons kept, either over less than 0.2 eV or, if that minimum is no hop away, by a way no higher than its lowest hop. Values are for the settled form unless they say otherwise. Only intact H₂ was searched, and a split pair may lie lower. Its turning is treated as a harmonic vibration, which is crude in a wide void. A formation energy has the Fermi level at the conduction edge, counts O from ½O₂ and H from ½H₂ at rest, and has Kumagai and Oba's correction for a charge's images. A level (q/q′) is the Fermi level at which those charges tie. Levels are counted from the same method's conduction edge in the perfect cell, with its atoms at rest, so a negative one is in the gap and a positive one in the band. A site that has no such form, as one that traps nothing, has no value. From each method's conduction edge, 29 levels lay on average 0.57 eV higher in r²SCAN than in the RPA with G₀W₀'s edge, and 0.40 higher in HSE06 (19 and 14% of G₀W₀'s gap). DD-PBE0's and HISS's differed from the RPA's by 2 and 5% of it (root mean squares), though their gaps are 17% wider. In a larger sample r²SCAN's offset from the RPA was about 60% greater in Ga₂O₃ than in In-rich films, and HSE06's 35% (from seven and eight levels), so both probably understate a fall in levels with Ga. Shallow forms may ionise in a larger cell, and are commonest in films with little Ga. We found no measured energy of H₂ in such a film, so that is unchecked. In crystalline ZnO, r²SCAN's harmonic H–H stretch was 1.4% under the one that measured lines imply."], "members": [{"member": "cell 1, site 143", "r²SCAN": -0.1, "HSE06": -0.04, "DD-PBE0": -0.04, "HISS": -0.06, "HSE06, relaxed": -0.04}, {"member": "cell 2, site 76", "r²SCAN": -0.11, "HSE06": -0.04, "DD-PBE0": -0.04, "HISS": -0.06, "HSE06, relaxed": -0.03}, {"member": "cell 3, site 123", "r²SCAN": -0.08, "HSE06": -0.01, "DD-PBE0": -0.01, "HISS": -0.02, "HSE06, relaxed": -0.01}, {"member": "cell 4, site 130", "r²SCAN": -0.13, "HSE06": -0.06, "DD-PBE0": -0.06, "HISS": -0.08, "HSE06, relaxed": -0.06}, {"member": "cell 5, site 79", "r²SCAN": -0.15, "HSE06": -0.06, "DD-PBE0": -0.07, "HISS": -0.1, "HSE06, relaxed": -0.06}, {"member": "cell 6, site 101", "r²SCAN": -0.1, "HSE06": -0.04, "DD-PBE0": -0.04, "HISS": -0.04, "HSE06, relaxed": -0.04}, {"member": "cell 7, site 167", "r²SCAN": -0.08, "HSE06": -0.01, "DD-PBE0": -0.01, "HISS": -0.02, "HSE06, relaxed": -0.01}, {"member": "cell 8, site 122", "r²SCAN": -0.04, "HSE06": 0.04, "DD-PBE0": 0.04, "HISS": 0.01, "HSE06, relaxed": 0.04}], "agreement": {"margin": 0.05, "all methods": {"on_each_member's_sign": {"agree": 2, "disagree": 0, "too_close_to_tell": 6}, "on_each_pair's_order": {"agree": 4, "disagree": 0, "too_close_to_tell": 24}}, "HSE06 against r²SCAN": {"on_each_member's_sign": {"agree": 2, "disagree": 0, "too_close_to_tell": 6}, "on_each_pair's_order": {"agree": 5, "disagree": 0, "too_close_to_tell": 23}, "mean_difference": 0.0713, "mean_absolute_difference_as_percent_of_the_mean_size": 72.2, "mean_absolute_difference_in_changes_between_members_as_percent_of_their_mean_size": null}, "DD-PBE0 against r²SCAN": {"on_each_member's_sign": {"agree": 2, "disagree": 0, "too_close_to_tell": 6}, "on_each_pair's_order": {"agree": 7, "disagree": 0, "too_close_to_tell": 21}, "mean_difference": 0.07, "mean_absolute_difference_as_percent_of_the_mean_size": 70.9, "mean_absolute_difference_in_changes_between_members_as_percent_of_their_mean_size": null}, "HISS against r²SCAN": {"on_each_member's_sign": {"agree": 4, "disagree": 0, "too_close_to_tell": 4}, "on_each_pair's_order": {"agree": 6, "disagree": 0, "too_close_to_tell": 22}, "mean_difference": 0.0525, "mean_absolute_difference_as_percent_of_the_mean_size": 53.2, "mean_absolute_difference_in_changes_between_members_as_percent_of_their_mean_size": null}, "HSE06, relaxed against r²SCAN": {"on_each_member's_sign": {"agree": 2, "disagree": 0, "too_close_to_tell": 6}, "on_each_pair's_order": {"agree": 5, "disagree": 0, "too_close_to_tell": 23}, "mean_difference": 0.0725, "mean_absolute_difference_as_percent_of_the_mean_size": 73.4, "mean_absolute_difference_in_changes_between_members_as_percent_of_their_mean_size": null}}}, {"quantity": "the barrier of the lowest hop found at charge 0 (from H₂ to one H on metal and a hydroxyl), in eV", "methods_and_checks": ["Plane-wave PAW DFT, in periodic amorphous cells of about 72 metal atoms that a learned potential quenched and r²SCAN relaxed. r²SCAN found the structures, and the hybrids are single points there. DD-PBE0 has 1/ε∞ of exact exchange, and HISS is a double range-separated hybrid. \"HSE06, relaxed\" is no single point, but has each structure converged again in HSE06. At each charge DFT relaxed starting structures about the site, and for a full shell that stayed there a learned potential proposed more. The lowest form at the site was taken, which needn't be the lowest in the cell. Where hops were searched, it then settled, step by step, into any lower minimum that it reaches with its electrons kept, either over less than 0.2 eV or, if that minimum is no hop away, by a way no higher than its lowest hop. Values are for the settled form unless they say otherwise. Only intact H₂ was searched, and a split pair may lie lower. Its turning is treated as a harmonic vibration, which is crude in a wide void. A hop moves an O or H by over 1.5 Å to another site, or changes what an H is bonded to. It keeps any trapped electrons at every minimum and saddle on its way, and in r²SCAN has a barrier back of at least 0.15 eV. Its barrier is r²SCAN's highest saddle over the start, with no zero-point energy or correction for images. Where it has several, those within 0.1 eV of that one were tested too, and some lower ones, as where its prefactor is large. Its rate adds the waiting time over any of them that lengthens the wait by a quarter or more in some method. An untested one may still be the slowest. A rate is along that one way, and counts no time in any minimum but the start. A hop's end may fall further. A single hop may be undone, so these aren't the activation energies of diffusion. A hop is a site's lowest of its sort in r²SCAN, even where the defect would sooner ionise. A site has no value where none of that sort was converged, and may have none where its search suggests a lower one, so those that have one needn't be typical. Nor has it one in a method in which the hop is shallow, with a filled level at its start or a counted saddle over the conduction edge or within 0.3 eV of it. Against the RPA at the same structures, 36 barriers of defects with H were on average 12% lower in r²SCAN, and 7 to 8% in HSE06 and DD-PBE0, while HISS's scattered by 12%. For 24 of bare vacancies, the root mean square difference was 5% in HSE06 and DD-PBE0, 10% in r²SCAN and 14% in HISS. Converged again in cells eight times as large, in r²SCAN at the lower cutoff, 61 barriers moved by 0.10 eV (root mean square; 12% of their mean), and most where the defect rearranges the film widely. Nine more had saddles whose filled level lay over r²SCAN's conduction edge or within 0.3 eV of it, and at least four of those ionised. Even with their electrons kept at the defect, the nine fell by 25% on average (17% in HSE06 at those structures), and two by over 75%. We found no measured barrier or rate that is known to be this defect's, so these values are unchecked. Models of films' anneals and transistors' drift that were built on like calculations have missed their tests against measurements."], "members": [{"member": "cell 1, site 143", "r²SCAN": 0.25, "HSE06": 0.32, "DD-PBE0": 0.37, "HISS": 0.41, "HSE06, relaxed": 0.32}, {"member": "cell 2, site 76", "r²SCAN": 0.55, "HSE06": 0.55, "DD-PBE0": 0.53, "HISS": 0.53, "HSE06, relaxed": 0.55}, {"member": "cell 3, site 123", "r²SCAN": 0.75, "HSE06": 0.77, "DD-PBE0": 0.81, "HISS": 0.93, "HSE06, relaxed": 0.8}, {"member": "cell 4, site 130", "r²SCAN": 0.31, "HSE06": 0.37, "DD-PBE0": 0.38, "HISS": 0.41, "HSE06, relaxed": 0.38}, {"member": "cell 5, site 79", "r²SCAN": 0.29, "HSE06": 0.31, "DD-PBE0": 0.33, "HISS": 0.37, "HSE06, relaxed": 0.31}, {"member": "cell 6, site 101", "r²SCAN": 0.38, "HSE06": 0.44, "DD-PBE0": 0.48, "HISS": 0.55, "HSE06, relaxed": 0.46}, {"member": "cell 7, site 167", "r²SCAN": 0.54, "HSE06": 0.6, "DD-PBE0": 0.62, "HISS": 0.67, "HSE06, relaxed": 0.61}, {"member": "cell 8, site 122", "r²SCAN": 0.84, "HSE06": 0.88, "DD-PBE0": 0.89, "HISS": 0.95, "HSE06, relaxed": 0.9}], "agreement": {"margin": 0.05, "all methods": {"on_each_member's_sign": {"agree": 8, "disagree": 0}, "on_each_pair's_order": {"agree": 22, "disagree": 0, "too_close_to_tell": 6}}, "HSE06 against r²SCAN": {"on_each_member's_sign": {"agree": 8, "disagree": 0}, "on_each_pair's_order": {"agree": 24, "disagree": 0, "too_close_to_tell": 4}, "mean_difference": 0.0413, "mean_absolute_difference_as_percent_of_the_mean_size": 8.4, "mean_absolute_difference_in_changes_between_members_as_percent_of_their_mean_size": 11.4}, "DD-PBE0 against r²SCAN": {"on_each_member's_sign": {"agree": 8, "disagree": 0}, "on_each_pair's_order": {"agree": 23, "disagree": 0, "too_close_to_tell": 5}, "mean_difference": 0.0625, "mean_absolute_difference_as_percent_of_the_mean_size": 13.8, "mean_absolute_difference_in_changes_between_members_as_percent_of_their_mean_size": 18.9}, "HISS against r²SCAN": {"on_each_member's_sign": {"agree": 8, "disagree": 0}, "on_each_pair's_order": {"agree": 22, "disagree": 0, "too_close_to_tell": 6}, "mean_difference": 0.114, "mean_absolute_difference_as_percent_of_the_mean_size": 24.3, "mean_absolute_difference_in_changes_between_members_as_percent_of_their_mean_size": 28.0}, "HSE06, relaxed against r²SCAN": {"on_each_member's_sign": {"agree": 8, "disagree": 0}, "on_each_pair's_order": {"agree": 25, "disagree": 0, "too_close_to_tell": 3}, "mean_difference": 0.0525, "mean_absolute_difference_as_percent_of_the_mean_size": 10.7, "mean_absolute_difference_in_changes_between_members_as_percent_of_their_mean_size": 12.0}}}, {"quantity": "the barrier of the lowest hop found at charge 0 (H₂ moves to another place), in eV", "methods_and_checks": ["Plane-wave PAW DFT, in periodic amorphous cells of about 72 metal atoms that a learned potential quenched and r²SCAN relaxed. r²SCAN found the structures, and the hybrids are single points there. DD-PBE0 has 1/ε∞ of exact exchange, and HISS is a double range-separated hybrid. \"HSE06, relaxed\" is no single point, but has each structure converged again in HSE06. At each charge DFT relaxed starting structures about the site, and for a full shell that stayed there a learned potential proposed more. The lowest form at the site was taken, which needn't be the lowest in the cell. Where hops were searched, it then settled, step by step, into any lower minimum that it reaches with its electrons kept, either over less than 0.2 eV or, if that minimum is no hop away, by a way no higher than its lowest hop. Values are for the settled form unless they say otherwise. Only intact H₂ was searched, and a split pair may lie lower. Its turning is treated as a harmonic vibration, which is crude in a wide void. A hop moves an O or H by over 1.5 Å to another site, or changes what an H is bonded to. It keeps any trapped electrons at every minimum and saddle on its way, and in r²SCAN has a barrier back of at least 0.15 eV. Its barrier is r²SCAN's highest saddle over the start, with no zero-point energy or correction for images. Where it has several, those within 0.1 eV of that one were tested too, and some lower ones, as where its prefactor is large. Its rate adds the waiting time over any of them that lengthens the wait by a quarter or more in some method. An untested one may still be the slowest. A rate is along that one way, and counts no time in any minimum but the start. A hop's end may fall further. A single hop may be undone, so these aren't the activation energies of diffusion. A hop is a site's lowest of its sort in r²SCAN, even where the defect would sooner ionise. A site has no value where none of that sort was converged, and may have none where its search suggests a lower one, so those that have one needn't be typical. Nor has it one in a method in which the hop is shallow, with a filled level at its start or a counted saddle over the conduction edge or within 0.3 eV of it. Against the RPA at the same structures, 36 barriers of defects with H were on average 12% lower in r²SCAN, and 7 to 8% in HSE06 and DD-PBE0, while HISS's scattered by 12%. For 24 of bare vacancies, the root mean square difference was 5% in HSE06 and DD-PBE0, 10% in r²SCAN and 14% in HISS. Converged again in cells eight times as large, in r²SCAN at the lower cutoff, 61 barriers moved by 0.10 eV (root mean square; 12% of their mean), and most where the defect rearranges the film widely. Nine more had saddles whose filled level lay over r²SCAN's conduction edge or within 0.3 eV of it, and at least four of those ionised. Even with their electrons kept at the defect, the nine fell by 25% on average (17% in HSE06 at those structures), and two by over 75%. We found no measured barrier or rate that is known to be this defect's, so these values are unchecked. Models of films' anneals and transistors' drift that were built on like calculations have missed their tests against measurements."], "members": [{"member": "cell 1, site 143", "r²SCAN": 0.69, "HSE06": 0.72, "DD-PBE0": 0.7, "HISS": 0.68, "HSE06, relaxed": 0.72}, {"member": "cell 3, site 123", "r²SCAN": 0.67, "HSE06": 0.61, "DD-PBE0": 0.59, "HISS": 0.56, "HSE06, relaxed": 0.64}, {"member": "cell 4, site 130", "r²SCAN": 1.18, "HSE06": 1.21, "DD-PBE0": 1.2, "HISS": 1.22, "HSE06, relaxed": 1.21}, {"member": "cell 5, site 79", "r²SCAN": 1.96, "HSE06": 1.95, "DD-PBE0": 1.91, "HISS": 1.88, "HSE06, relaxed": 1.95}, {"member": "cell 6, site 101", "r²SCAN": 0.36, "HSE06": 0.45, "DD-PBE0": 0.49, "HISS": 0.57, "HSE06, relaxed": 0.45}, {"member": "cell 7, site 167", "r²SCAN": 0.41, "HSE06": 0.38, "DD-PBE0": 0.38, "HISS": 0.36, "HSE06, relaxed": 0.39}, {"member": "cell 8, site 122", "r²SCAN": 1.02, "HSE06": 1.05, "DD-PBE0": 1.04, "HISS": 1.05, "HSE06, relaxed": 1.06}], "agreement": {"margin": 0.05, "all methods": {"on_each_member's_sign": {"agree": 7, "disagree": 0}, "on_each_pair's_order": {"agree": 18, "disagree": 0, "too_close_to_tell": 3}}, "HSE06 against r²SCAN": {"on_each_member's_sign": {"agree": 7, "disagree": 0}, "on_each_pair's_order": {"agree": 19, "disagree": 0, "too_close_to_tell": 2}, "mean_difference": 0.0114, "mean_absolute_difference_as_percent_of_the_mean_size": 4.5, "mean_absolute_difference_in_changes_between_members_as_percent_of_their_mean_size": 9.1}, "DD-PBE0 against r²SCAN": {"on_each_member's_sign": {"agree": 7, "disagree": 0}, "on_each_pair's_order": {"agree": 19, "disagree": 0, "too_close_to_tell": 2}, "mean_difference": 0.00286, "mean_absolute_difference_as_percent_of_the_mean_size": 5.4, "mean_absolute_difference_in_changes_between_members_as_percent_of_their_mean_size": 12.3}, "HISS against r²SCAN": {"on_each_member's_sign": {"agree": 7, "disagree": 0}, "on_each_pair's_order": {"agree": 18, "disagree": 0, "too_close_to_tell": 3}, "mean_difference": 0.00429, "mean_absolute_difference_as_percent_of_the_mean_size": 8.4, "mean_absolute_difference_in_changes_between_members_as_percent_of_their_mean_size": 19.1}, "HSE06, relaxed against r²SCAN": {"on_each_member's_sign": {"agree": 7, "disagree": 0}, "on_each_pair's_order": {"agree": 19, "disagree": 0, "too_close_to_tell": 2}, "mean_difference": 0.0186, "mean_absolute_difference_as_percent_of_the_mean_size": 4.0, "mean_absolute_difference_in_changes_between_members_as_percent_of_their_mean_size": 7.8}}}]}